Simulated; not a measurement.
{"formula": "Li2ThSb2", "space_group": "P-3m1", "property": "band gap", "method": {"name": "HSE06, without phonons or spin–orbit coupling, but for the values that name the coupling", "program": "dft", "known_error": "In our tests on 27 semiconductors to which it gave under 1 eV, HSE06 missed the measured gap by 0.2 eV on average."}, "notes": ["The change that spin–orbit coupling makes to the gap is from HSE06 made self-consistent with it.", "In our tests on 16 gaps under 4 eV, HSE06 with the coupling was 0.2 eV narrower than measured on average, and it can be 1 eV narrower in an ionic crystal."], "structure": {"cell": {"a": 4.556, "c": 7.446}, "sites": [["Li", "2d", "1/3", "2/3", 0.376], ["Th", "1a", 0, 0, 0], ["Sb", "2d", "1/3", "2/3", 0.7588]], "relaxed_in": "r²SCAN+rVV10", "starting_structure": "a calculated one from the Alexandria database"}, "values": {"band_gap_eV": 0.81, "gap_type": "indirect", "valence_top_at": "Γ", "conduction_bottom_at": "L", "least_direct_gap_eV": 1.39, "least_direct_gap_at": "L", "band_gap_with_spin_orbit_eV": 0.59, "least_direct_gap_with_spin_orbit_eV": 1.11}, "ground_state": {"method": "r²SCAN+rVV10", "program": "dft", "energy_above_hull_meV_per_atom": 10, "band_gap_eV": 0.81, "band_gap_with_spin_orbit_eV": 0.63, "magnetic_order": "none"}, "run_times": {"this_property": ["HSE06 single point (5 atoms, 144 k-points): 9 s on 16 vCPUs (Intel Xeon).", "HSE06 single point with band energies (5 atoms, 36 k-points, bands at 1 k-point): 6 s on 16 vCPUs (AMD EPYC).", "HSE06+SOC single point with band energies (5 atoms, 36 k-points, bands at 1 k-point): 54 s on 16 vCPUs (Intel Xeon).", "Together these used 18 vCPU-minutes."]}}